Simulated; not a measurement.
{"formula": "CaSc2Ga3", "space_group": "P4/mmm", "property": "plasma frequency and Fermi velocity", "method": {"name": "r²SCAN", "program": "The DFT code and BoltzTraP2 26.3.1", "known_error": "In our tests on 28 metals, its plasma frequencies missed the measured ones by 13% in the median and were mostly too high, most of all in the magnets Fe and FeSn, at 1.7 and 2.6 times the measured."}, "notes": ["BoltzTraP2 interpolated the bands from 2646 irreducible k-points. The sums over the Fermi surface are at 300 K, without spin–orbit coupling. The plasma frequency is Drude's, unscreened. All electrons are taken to have one mean free path λ, which isn't calculated. Correlations that make electrons heavier are left out."], "structure": {"cell": {"a": 3.447, "c": 10.262}, "sites": [["Ca", "1a", 0, 0, 0], ["Sc", "2g", 0, 0, 0.3429], ["Ga", "1d", 0.5, 0.5, 0.5], ["Ga", "2h", 0.5, 0.5, 0.1933]], "relaxed_in": "r²SCAN", "starting_structure": "a calculated one from the Alexandria database"}, "values": {"plasma_frequency_eV": 3.72, "rms_fermi_velocity_1e5_m_per_s": 4.32, "resistivity_times_mean_free_path_1e-16_ohm_m2": 18.2, "lowest_plasma_frequency_eV": 2.34, "highest_plasma_frequency_eV": 4.25, "resistivity_times_mean_free_path_along_best_axis_1e-16_ohm_m2": 14.3, "resistivity_times_mean_free_path_along_worst_axis_1e-16_ohm_m2": 39.9}, "ground_state": {"method": "r²SCAN", "program": "dft", "energy_above_hull_meV_per_atom": 56, "magnetic_order": "none"}, "notes_on_the_results": {"notes": ["The plasma frequency is 4.25 eV in the ab plane and 2.34 along c, with a root mean square of 3.72. On their own k-mesh, these sums have 0.58 states per eV and atom at the Fermi level.", "The resistivity times λ is 14.3 × 10⁻¹⁶ Ω m² in the ab plane and 39.9 along c, with a harmonic mean of 18.2."]}, "run_times": {"this_property": ["r²SCAN single point with band energies, 2 runs (6 atoms, 384 k-points): 13 s (bands at 72 k-points) and 13 s (bands at 180 k-points) on 4 vCPUs (AMD EPYC).", "r²SCAN single point with band energies, 7 runs (6 atoms, 384 k-points): from 6 s (bands at 320 k-points) to 22 s (bands at 2,646 k-points) on 16 vCPUs, summing to 71 s.", "BoltzTraP2, band interpolation and Boltzmann transport, 5 runs (6 atoms, 7 bands): from 8 s (180 irreducible k-points) to 64 s (2,646 irreducible k-points) on 4 vCPUs (AMD EPYC), summing to 1.8 min.", "Together these used 28 vCPU-minutes."]}}